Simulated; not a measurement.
{"subject": "Segregation of Al in place of Sc to the coincidence interface of Al3Sc(111) with N-terminated wurtzite AlN(000-1)", "series": ["Guests in place of Sc at the coincidence interface of Al3Sc(111) with N-terminated wurtzite AlN(000-1), in which the guest changes", "Al in place of Sc at the interfaces of Al3Sc (L12), in which the other material or the faces that meet changes"], "method": "Plane-wave PAW r²SCAN, at a cutoff of 510 eV, with no spin–orbit coupling, zero-point energy or entropy. The periodic cell has 212 sites and one guest for every 1.16 nm² of the interface, 11.6 Å from its images. Its size is fixed, and its second interface, whose atoms are held, is 16.5 Å away across the Al3Sc. The learned potential PET-MAD proposed forms at the interface from 38 starts. r²SCAN relaxed 6 of those forms, mostly the likeliest to be lowest. The perfect crystal, in a cell of 108 sites, was searched likewise. A guest beside a vacancy wasn't tried, and a large one may lie lower there. Nor was it tried on the sites of the AlN or inside that, where it may lie lower. Relaxations ran to 0.015 eV/Å, looser than the program's default, on 4 k-points with a Gaussian smearing of 0.25 eV. Each energy is a single point on 20 k-points, at a smearing of 0.15 eV, with a search for lower electronic states, extrapolated to no smearing. In those the program solves a few k-points and interpolates to the rest, which isn't its default, and the search's trials take a coarser mesh. The other cells' meshes are about as dense. The other methods are such single points on r²SCAN's lowest structures, scaled to their own volume of Al3Sc: PBEsol (480 eV, lengths × 0.9961) and RPBE (480 eV, lengths × 1.0128). Neighbours are an element's atoms up to 1.25 times as far as its nearest. A Bader charge is left out where the program warned that the basins are ill-defined. A segregation energy is a form's energy less that of the guest's lowest form in the perfect crystal, so a negative one means that the interface binds it. Whether the guest would dissolve or precipitate isn't tested.", "known_errors": "In our tests on 6 cases at interfaces, twice the area moved the lowest segregation energy by 0.04 eV on average (8% of the mean size, and at most 0.11 eV), and the change in the work of separation by 0.07 eV on average (8% of the mean size, and at most 0.18 eV). Harder searches on other potentials found a form over 0.05 eV lower, in the bulk or at the interface, in none of 20 random cases, and on the faces in 4 of 20. None of those tests had a compound wire or SiO2. ", "lab_check": "Too few measurements could be compared to pass or fail our segregation energies at interfaces. Against the only one, a loosely measured enthalpy at Al's interface with Al₂O₃, r²SCAN bound the guest too weakly, by 57% of the measured size.", "clean_interface": {"method": "r²SCAN", "surface_cells_of_wire_and_partner": [4, 13], "angle_between_their_shortest_lattice_vectors_deg": 13.9, "wire_strain_percent": 0, "partner_principal_strains_percent": [3.2, 3.2], "wire_thickness_A": 16.5, "partner_thickness_A": 10.2, "wire_atoms_in_a_full_layer": 16, "wire_atoms_added_at_the_interface": 12, "wires_outer_layers": [{"atoms": 13, "spacing_from_the_partners_first_layer_A": 1.99}], "pairs_across_the_interface": {"Al-Al": {"shortest_A": 2.93}, "Al-N": {"shortest_A": 1.93, "within_2.3_A": {"pairs_per_nm2": 7.8, "mean_A": 1.95}}, "Sc-Al": {"shortest_A": 3.04, "within_3.49_A": {"pairs_per_nm2": 10.4, "mean_A": 3.22}}, "Sc-N": {"shortest_A": 2.09, "within_2.89_A": {"pairs_per_nm2": 3.5, "mean_A": 2.11}}}, "work_of_separation_J_m2": 3.52, "parted_face": "The faces keep the interface's own arrangement or number of atoms, so they aren't both perfect.", "work_of_adhesion_against_a_perfect_face_J_m2": 3.15, "work_of_parting_one_layer_within_the_wire_J_m2": 1.97, "found_by": "learned potentials' searches over translations and the number of the wire's formula units, with the lowest forms relaxed in r²SCAN. The orientation and termination were chosen, and the interface was kept sharp.", "antisites": "Unlike atoms of the wire have changed places beside the clean interface, so some may lie on the other element's sites. Sites here are named by their atoms in the clean cell. So a guest or vacancy in such an atom's place is really on the other sublattice, and its binding includes that antisite's removal, while the other element in its place restores the crystal's order."}, "in_the_perfect_crystal": [{"form": "in place of Sc", "r²SCAN": {"site_without_the_guest": {"neighbours": "12 Al at a mean 2.89 Å", "Voronoi_volume_A3": 17.1}, "guest_to_neighbours_A": {"Al": [2.84, 2.84, 2.84, 2.84, 2.84, 2.84, 2.84, 2.84, 2.84, 2.84, 2.84, 2.85]}, "guest_Voronoi_volume_A3": 16.2, "largest_move_of_the_host_A": 0.05, "guest_Bader_charge_e": 0.2}}], "at_the_interface": [{"form": "in place of Sc, 1.0 Å from the plane", "such_places_per_nm2": 0.86, "r²SCAN": {"site_without_the_guest": {"neighbours": "1 N at a mean 2.09 Å and 10 Al at a mean 3.07 Å", "Voronoi_volume_A3": 19.0}, "guest_off_that_site_A": 0.87, "guest_to_neighbours_A": {"N": [1.94], "Al": [2.55, 2.83, 2.84, 2.89, 2.92, 3.01, 3.12]}, "guest_Voronoi_volume_A3": 18.0, "largest_move_of_the_host_A": 0.22, "segregation_energy_eV": -1.69}}, {"form": "in place of Sc, 1.0 Å from the plane", "such_places_per_nm2": 0.86, "r²SCAN": {"site_without_the_guest": {"neighbours": "1 N at a mean 2.09 Å and 10 Al at a mean 3.07 Å", "Voronoi_volume_A3": 19.0}, "guest_off_that_site_A": 0.88, "guest_to_neighbours_A": {"N": [1.94], "Al": [2.55, 2.81, 2.86, 2.9, 2.92, 2.99, 3.11]}, "guest_Voronoi_volume_A3": 18.0, "largest_move_of_the_host_A": 0.22, "segregation_energy_eV": -1.68}}, {"form": "in place of Sc, 1.0 Å from the plane", "such_places_per_nm2": 0.86, "r²SCAN": {"site_without_the_guest": {"neighbours": "1 N at a mean 2.10 Å and 10 Al at a mean 3.07 Å", "Voronoi_volume_A3": 19.0}, "guest_off_that_site_A": 0.85, "guest_to_neighbours_A": {"N": [1.95], "Al": [2.56, 2.82, 2.85, 2.91, 2.91, 3.0, 3.11]}, "guest_Voronoi_volume_A3": 18.0, "largest_move_of_the_host_A": 0.21, "segregation_energy_eV": -1.64}}, {"form": "in place of Sc, 1.4 Å from the plane (the roomiest site)", "such_places_per_nm2": 0.86, "r²SCAN": {"site_without_the_guest": {"neighbours": "1 N at a mean 2.19 Å", "Voronoi_volume_A3": 22.9}, "guest_off_that_site_A": 0.31, "guest_to_neighbours_A": {"N": [1.99]}, "guest_Voronoi_volume_A3": 22.6, "largest_move_of_the_host_A": 0.11, "guest_Bader_charge_e": 0.45, "segregation_energy_eV": -0.61}}, {"form": "in place of Sc, 3.2 Å from the plane (the tightest site)", "such_places_per_nm2": 0.86, "r²SCAN": {"site_without_the_guest": {"neighbours": "12 Al at a mean 2.98 Å and 5 Sc at a mean 4.08 Å", "Voronoi_volume_A3": 18.6}, "guest_off_that_site_A": 0.38, "guest_to_neighbours_A": {"Al": [2.72, 2.72, 2.74, 2.83, 2.84, 2.98, 2.98, 3.06, 3.1, 3.11, 3.16], "Sc": [3.17]}, "guest_Voronoi_volume_A3": 18.0, "largest_move_of_the_host_A": 0.19, "guest_Bader_charge_e": 0.02, "segregation_energy_eV": -0.16}}, {"form": "in place of Sc, 3.2 Å from the plane", "such_places_per_nm2": 0.86, "r²SCAN": {"site_without_the_guest": {"neighbours": "12 Al at a mean 2.99 Å and 5 Sc at a mean 4.09 Å", "Voronoi_volume_A3": 18.6}, "guest_off_that_site_A": 0.4, "guest_to_neighbours_A": {"Al": [2.71, 2.72, 2.75, 2.83, 2.83, 2.97, 3.0, 3.07, 3.1, 3.12, 3.17], "Sc": [3.15]}, "guest_Voronoi_volume_A3": 18.0, "largest_move_of_the_host_A": 0.2, "guest_Bader_charge_e": 0.02, "segregation_energy_eV": -0.16}}], "lowest_form": {"segregation_energy_eV": {"r²SCAN": -1.69, "PBEsol": -1.59, "RPBE": -1.43}, "agreement": "The methods agree on the sign. In r²SCAN, PBEsol and RPBE the interface binds the guest. They span 0.26 eV, or 15% of the largest."}, "structure": {"about": "The lowest form at the interface, relaxed in r²SCAN, in Å, from the guest outwards. The interface is normal to z.", "cell": [[11.558, 0.0, 0.0], [-5.779, 10.01, 0.0], [0.436, -1.821, 26.687]], "atoms": "Al 0.00 0.00 0.00; N -0.52 -0.21 1.86; Al -0.18 -1.03 -2.33; Al 0.02 2.83 0.08; Al 2.80 0.49 0.11; Al 1.24 -0.74 2.50; Al 1.77 -2.32 0.04; Al -1.49 1.56 -2.10; Sc 1.39 1.73 -2.18; Al -1.02 1.54 2.51; N 2.58 0.55 2.04; Al -1.88 -1.52 2.38; N 0.31 2.82 2.01; N 1.70 -2.55 1.98; Sc -1.48 -3.34 -0.42; Al 2.81 -0.82 -2.25; Al -2.85 2.34 0.07; Al -2.83 -0.90 -2.30; N -2.79 2.05 2.00; Al 2.10 2.34 2.50; N -1.44 -3.30 1.79; Al -4.06 -1.15 -0.01; N -3.69 -1.01 1.91; Al 1.13 -3.48 -2.27; Al 0.31 -3.80 2.47; N 1.20 -0.74 4.40; Al -0.09 0.82 -4.59; N -1.01 1.54 4.42; Al -0.09 4.26 -2.28; Al -4.11 0.78 2.50; N -1.89 -1.52 4.32; Al 4.69 -1.67 0.13; Al -0.58 -0.25 4.94; Al 4.34 0.01 2.55; Al 4.24 1.67 -2.17; Al 3.68 3.53 -0.01; Sc 1.36 -1.68 -4.63; Al -1.55 -1.72 -4.63; Sc -4.40 1.61 -2.25; Al -0.13 4.62 2.55; Al -1.76 4.98 0.11; Al 3.45 -3.08 2.56; N 3.45 3.59 1.92; N 2.10 2.35 4.41; Al 2.78 0.84 -4.60; N 4.76 -1.80 2.06; Al -2.96 0.82 -4.63; Al 2.53 0.55 4.94; Al -3.07 4.14 -2.28; Al -3.23 3.86 2.54; Al 2.73 4.44 -2.31; Al 0.32 2.83 4.96; Sc 4.14 -3.33 -2.22; Al 1.63 -2.54 4.94; N 0.31 -3.82 4.38; Al 1.34 3.37 -4.62; Sc -1.55 3.33 -4.60; Al -2.75 -4.60 2.45; Al -2.79 2.06 4.96; Al -5.96 1.10 0.10; N -4.11 0.77 4.41; Al -1.46 -3.31 4.93; Al 5.66 -0.82 -2.28; Al -3.65 -1.01 4.93; N 4.33 0.01 4.48; Al -0.16 -4.16 -4.67; N -5.89 1.29 2.03; N -0.13 4.62 4.44; N 3.43 -3.06 4.48; Al 4.23 -1.67 -4.62; N 3.88 -4.86 2.07; Sc -4.75 4.56 -0.03; Sc -4.46 -1.62 -4.71; N -3.24 3.85 4.43; Al 2.75 -4.18 -4.63; N -0.57 -0.25 6.85; Al -2.97 -4.13 -4.68; N -2.76 -4.60 4.37; N -5.01 4.39 2.03; Al 3.44 3.61 4.95; Al 1.35 0.02 -7.00; Al 4.77 -1.78 5.00; Sc -1.53 0.01 -7.01; Al -4.45 3.33 -4.66; N 2.52 0.57 6.84; Al 6.55 -2.32 2.52; N 0.31 2.83 6.86; Al -0.09 2.51 -7.01; Al -0.08 -2.49 -7.03; N 1.61 -2.54 6.84; Al -6.33 3.10 2.51; Al -5.88 0.85 -4.63; Al 1.20 -0.74 7.40; Al -1.02 1.55 7.40; N -2.80 2.05 6.86; N -1.47 -3.32 6.85; Al -6.04 4.24 -2.40; Al -5.88 1.31 4.94; N -3.64 -1.02 6.84; Al -1.88 -1.53 7.44; Al 2.79 2.51 -7.02; Al 2.80 -2.50 -7.02; Al 3.87 -4.89 4.96; Al -2.97 2.51 -7.01; Al -2.98 -2.49 -7.05; Al 2.07 2.35 7.43; Sc 4.24 0.01 -6.99; Sc 6.91 -4.39 -0.03; N 6.55 -2.29 4.45; Al 7.22 -3.23 -2.47; Al -5.02 4.39 4.93; Al -4.41 0.03 -7.03; N -6.35 3.09 4.41; Al 0.30 -3.83 7.40; N 6.99 -4.11 2.04; Al 5.68 -4.15 -4.67; N 3.42 3.61 6.86; Al 4.29 0.12 7.34; Al -4.12 0.76 7.41; N 4.76 -1.78 7.00; Al 3.34 -3.14 7.34; Sc 1.36 5.00 -7.05; Al -1.53 5.01 -7.02; Al -3.27 3.83 7.43; N -5.88 1.32 6.84; Al -2.79 -4.61 7.40; N 3.84 -4.90 6.86; Sc -7.36 3.31 -4.66; Al 5.68 -2.50 -7.04; N 1.22 -0.72 9.29; Al -0.07 -0.83 -9.39; N -1.03 1.55 9.29; Al -5.86 2.51 -7.03; Al 7.01 -4.12 4.92; N -5.02 4.39 6.85; Sc 1.36 1.68 -9.41; Al -1.52 1.68 -9.39; N -1.87 -1.53 9.37; Sc -4.42 5.01 -7.04; Al 2.82 -0.83 -9.38; N 2.06 2.36 9.37; Al -2.96 -0.81 -9.40; Al -0.54 -0.20 9.91; N 0.31 -3.83 9.31; Al 1.38 -3.33 -9.40; Sc -1.52 -3.32 -9.41; Al 6.64 -2.34 7.34; N -4.13 0.73 9.30; N 4.31 0.05 9.25; Al -6.35 3.11 7.40; Al 2.54 0.55 9.92; Al -0.07 4.18 -9.40; Al 0.24 2.85 9.90; N 3.38 -3.08 9.25; Al 1.63 -2.51 9.90; Al 4.26 1.68 -9.39; Al -2.79 2.00 9.91; Al 4.75 -1.78 9.19; Sc -4.40 1.69 -9.41; Al -1.47 -3.35 9.90; N 7.00 -4.13 6.83; N -3.28 3.82 9.36; Al -3.68 -1.05 9.93; Al 2.81 4.18 -9.41; Al -2.95 4.18 -9.40; Al 5.63 -5.38 7.40; N -2.82 -4.61 9.31; Sc 4.27 -3.33 -9.41; Al 5.71 -0.82 -9.39; Al 3.43 3.62 9.90; Al -7.31 5.01 -7.04; Al 0.73 -5.62 9.90; N 6.56 -2.32 9.25; Al -5.88 1.28 9.91; Al 3.83 -4.86 9.91; N -6.36 3.09 9.31; Al -0.06 0.84 -11.81; Al -5.86 4.19 -9.40; Sc 1.40 -1.69 -11.75; Al -1.49 -1.66 -11.79; N 5.59 -5.37 9.30; Al 2.82 0.83 -11.76; Al -2.96 0.87 -11.79; Al 7.16 -3.32 -9.41; Sc -1.50 3.35 -11.75; Al 1.38 3.33 -11.79; Al 0.36 0.66 12.48; Al -0.07 -4.15 -11.80; Al 4.30 -1.66 -11.76; Sc -4.36 -1.63 -11.75; Sc -1.10 -1.80 12.54; Al -2.50 0.75 12.48; Al 6.94 -4.12 9.90; Al 1.84 -1.86 12.52; Al 2.86 -4.16 -11.79; Al -2.94 -4.15 -11.80; Al -0.99 3.19 12.48; Al 3.28 0.65 12.55; Al -4.40 3.36 -11.81; Sc 1.88 3.16 12.54; Al -5.84 0.87 -11.75; Al 0.41 -4.31 12.45; Al -3.97 -1.77 12.55; Al -2.50 -4.29 12.44; Sc -3.91 3.25 12.55; Sc 4.73 -1.81 12.63; Al -5.42 0.72 12.52; Al 3.34 -4.30 12.55; Al 5.74 -4.15 -11.81; Sc -7.31 3.36 -11.75; Al -6.83 3.19 12.45; Al 6.23 -4.28 12.51"}, "run_times": ["relaxations with the learned potential PET-MAD, which propose the guest's sites, 2 runs (108 to 212 atoms): 62 to 332 s each on 16 vCPUs (AMD EPYC, Intel Xeon).", "r²SCAN relaxation, 10 runs (108 to 212 atoms): 79 to 944 s each on 8 vCPUs (AMD EPYC, Intel Xeon).", "r²SCAN single point, with a search for lower electronic states, in the DFT code, 2 runs (108 atoms): 355 to 403 s each on 8 vCPUs (AMD EPYC, Intel Xeon).", "PBEsol stresses of the perfect crystal, for its lattice, in the DFT code (4 atoms): 5 s on 16 vCPUs (AMD EPYC).", "PBEsol single point, with a search for lower electronic states, in the DFT code, 2 runs (108 atoms): 137 to 295 s each on 8 vCPUs (AMD EPYC, Intel Xeon).", "RPBE stresses of the perfect crystal, for its lattice, in the DFT code (4 atoms): 5 s on 16 vCPUs (AMD EPYC).", "RPBE single point, with a search for lower electronic states, in the DFT code, 2 runs (108 atoms): 122 to 166 s each on 8 vCPUs (AMD EPYC).", "r²SCAN single point, with a search for lower electronic states, in the DFT code (212 atoms): 36 s on one H100.", "r²SCAN single point, with a search for lower electronic states, in the DFT code, 6 runs (212 atoms): 597 to 825 s each on 16 vCPUs (AMD EPYC, Intel Xeon).", "PBEsol single point, with a search for lower electronic states, in the DFT code (212 atoms): 440 s on 16 vCPUs (AMD EPYC).", "PBEsol single point, with a search for lower electronic states, in the DFT code (212 atoms): 25 s on one H100.", "RPBE single point, with a search for lower electronic states, in the DFT code (212 atoms): 1,342 s on 16 vCPUs (Intel Xeon).", "RPBE single point, with a search for lower electronic states, in the DFT code (212 atoms): 24 s on one H100."]}